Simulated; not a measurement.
{"formula": "Rb5Pu2F12", "space_group": "C2/m", "property": "orbital make-up of the electronic states", "method": {"name": "r²SCAN+U (U = 1 eV on Pu), with Löwdin's projections of the states", "program": "dft", "known_error": "We haven't tested it with a U on an f shell, and without a U another choice of orbitals often changes a share by 10 to 60% of itself, and typically moves a centre by 0.1 eV, or by 0.3 for an early metal's d and 0.7 for a metal's p."}, "notes": ["The DFT code projects the states on free atoms' orbitals, made orthogonal by Löwdin's method, and our own script averages over energy, so counts and shares are approximate.", "A shell's centre is the mean energy of the middle 80% of its filled states, over all its element's atoms, and its marks are the means around their 10% and 90% points. Its count includes its share of the bonds, so a formally empty shell has one too.", "What a shell has below the lowest energy that is counted, as in the 2s bands of N, O and F, is left out, so its count can be short.", "Energies are from the Fermi level, and states are counted down to −12 eV, or −17 for Rb 4p. A shell may have gaps between its marks, so its centre is a mean and needn't be a level. Weight in a distant band can pull a mark far out, and the centre too.", "The U lowers the filled states of the shell that it acts on and raises the empty ones, so these figures depend on its size.", "In reality the 5f states of Pu are much changed by spin–orbit coupling and by correlation, which are left out, so their figures are only a rough guide.", "Densities of states are of both spins, and are converged to about 5%, except beside narrow peaks and in dips. Those at the Fermi level are averaged over about 0.1 eV, so beside a steep edge they take in its tail.", "The empty d shell of Rb isn't projected on, though those of Ca, Sr and Ba are. So the other atoms' figures take in part of that weight, and can read up to about a fifth higher than they would beside one of those three.", "The rest of the states lies in shells that aren't named, such as most elements' outer s, or in no orbital, as between the atoms. Most metals' empty p shells aren't projected on, so their neighbours' counts and shares take in part of that weight.", "The d shell of Pu is wide enough to take in part of the neighbours' states, so its weight in the filled states and at the Fermi level can be too high.", "These states are calculated without spin–orbit coupling, which would split Rb 4p.", "The remaining notes are on the crystal's structure and ground state.", "r²SCAN+U can choose the wrong magnetic order, or give one to a crystal that really has none."], "caution": "The crystal's structure or ground state is in some doubt; see the notes after the results.", "values": {"filled_shells": {"Rb 4p": {"electrons_per_atom": 6.0, "centre_eV": -11.07, "lower_mark_eV": -11.4, "upper_mark_eV": -10.8}, "Pu 6d": {"electrons_per_atom": 1.1, "centre_eV": -5.88, "lower_mark_eV": -7.6, "upper_mark_eV": -4.8}, "Pu 5f": {"electrons_per_atom": 4.8, "centre_eV": -2.21, "lower_mark_eV": -4.9, "upper_mark_eV": -0.8}, "F 2p": {"electrons_per_atom": 5.6, "centre_eV": -4.88, "lower_mark_eV": -6.1, "upper_mark_eV": -4.2}}, "states_at_the_fermi_level_per_eV_per_atom": 0.5, "mean_states_per_eV_per_atom_in_ranges_from_the_fermi_level": {"−1.5 to 0 eV": 0.07, "−0.3 to 0 eV": 0.18, "0 to 0.3 eV": 0.18, "0 to 1.5 eV": 0.18}, "shares_at_the_fermi_level_percent": {"Pu 5f": 94, "F 2p": 5, "the rest": 1}, "states_at_the_fermi_level_per_eV_per_atom_of_its_element": {"Pu 6d": 0.01, "Pu 5f": 4.48, "F 2p": 0.036}}, "structure": {"cell": {"a": 13.891, "b": 8.06, "c": 7.829, "beta": 120.55}, "sites": [["Rb", "2a", 0, 0, 0], ["Rb", "4i", 0.2677, 0, 0.5081], ["Rb", "4i", 0.2978, 0, 0.9786], ["Pu", "4h", 0, 0.2478, 0.5], ["F", "4i", 0.0749, 0, 0.6841], ["F", "4i", 0.4946, 0, 0.3363], ["F", "8j", 0.0836, 0.2124, 0.3194], ["F", "8j", 0.1867, 0.2906, 0.7335]], "relaxed_in": "r²SCAN+U (U = 1 eV on Pu)", "starting_structure": "a calculated one from the Alexandria database"}, "ground_state": {"method": "r²SCAN+U", "program": "dft", "energy_above_hull_meV_per_atom": 28, "magnetic_order": "ferromagnetic", "kind_of_order_is_decided_in_this_method": false}, "notes_on_the_results": {"notes": ["Within 1.5 eV of the Fermi level the density of states, per eV and atom and averaged over about 0.1 eV, is highest (0.54) at +0.90 eV. It stays above half of that from +0.78 to +0.97 eV. Unaveraged, it is under 0.002, as in a gap or a very light band, from about −1.48 to −0.07 eV.", "The remaining notes are on the crystal's structure and ground state.", "The ground state's moments on plutonium are the spins alone, without the orbital moments that spin–orbit coupling brings. The real moments on plutonium, and their order, may be quite different, or they may vanish.", "The magnetic order is undecided, since the lowest states are too close to rank with confidence.", "The electrons with a U may settle in several states, and this is the lowest that a search found in this cell.", "The crystal comes out as a metal with its U, which suits insulators: a U favours moments, and an order of charges or orbitals that would open a gap can be missed."]}, "run_times": {"this_property": ["r²SCAN+U single point with density of states (19 atoms, 6×6×6 k-mesh, 10×10×10 k-mesh for the density of states, spin-polarised): 11 min on 16 vCPUs (Intel Xeon)."]}}